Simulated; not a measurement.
{"formula": "C12H12Br2CdN2O2", "space_group": "P-1", "property": "point defect", "of": {"defect": "Cl on O's site"}, "method": {"name": "r²SCAN+rVV10 supercell at one k-point, searched from several starting structures in PBEsol, corrected for its size, and set against HSE06's band edges", "program": "VASP 6.6.1, with our DFT code for the band edges and the permittivity, and pydefect 0.10.1 for the correction"}, "notes": ["Charges from +1 to −1 were calculated, in a supercell of 124 atoms whose images lie 10.7 Å apart. There, at one mean-value k-point, away from Γ, VASP relaxed twelve defect structures with PBEsol, and then, with r²SCAN+rVV10, the best at each charge that the defect held. A relaxation stops, often at its first step in the second functional, once it is predicted to gain under 4 meV more in the first or 8 meV in the second, and that gain is counted. One that runs out of steps may have up to 50 meV left. The size correction (after Kumagai and Oba) uses a static permittivity of 4.1 to 5.9 by axis.", "Only the nearest neighbours are listed, so longer bonds may be left out.", "The remaining notes are on the crystal's structure and ground state.", "The gap in r²SCAN+rVV10 is typically 20 to 30% too narrow, by our tests."], "caution": "Some of these results are doubtful; see the notes after them.", "values": {"stable_charges": null, "transition_levels": null, "formation_energy_with_fermi_level_at_valence_band_top_eV": null, "formation_energy_with_fermi_level_in_mid_gap_eV": null}, "structure": {"cell": {"a": 4.011, "b": 7.966, "c": 9.972, "alpha": 83.56, "beta": 83.28, "gamma": 84.32}, "sites": [["N", "2i", 0.0224, 0.2136, 0.7972], ["H", "2i", 0.0359, 0.6003, 0.0653], ["H", "2i", 0.0717, 0.909, 0.6873], ["H", "2i", 0.1689, 0.4154, 0.332], ["H", "2i", 0.1951, 0.5907, 0.7535], ["H", "2i", 0.3896, 0.6125, 0.1505], ["H", "2i", 0.3374, 0.7063, 0.5263], ["Cd", "1a", 0, 0, 0], ["C", "2i", 0.0242, 0.508, 0.7216], ["C", "2i", 0.1151, 0.6182, 0.1634], ["C", "2i", 0.1921, 0.2382, 0.6802], ["C", "2i", 0.264, 0.9472, 0.6072], ["C", "2i", 0.3555, 0.1132, 0.5914], ["C", "2i", 0.409, 0.8349, 0.5164], ["O", "2i", 0.2161, 0.4004, 0.6263], ["Br", "2i", 0.4208, 0.188, 0.1024]], "relaxed_in": "r²SCAN+rVV10", "starting_structure": "a measured one from the Crystallography Open Database"}, "ground_state": {"method": "r²SCAN+rVV10", "program": "our DFT code", "energy_above_hull_meV_per_atom": 217, "magnetic_order": "none"}, "notes_on_the_results": {"notes": ["The band edges are HSE06's, by our DFT code, 3.5 eV apart. Aligned by the mean electrostatic potential, HSE06's valence-band top lies 0.39 eV below r²SCAN+rVV10's, and its conduction-band bottom 0.34 eV above r²SCAN+rVV10's, whose gap is 2.74 eV with the supercell's settings. Unless it is said below, a deep level stays put while those edges move, so its depth changes by that edge's shift.", "The defect's levels aren't settled, since at a charge of −1 a run didn't finish or didn't settle.", "The study goes on without counting those runs of the defect, so none of the numbers below is settled. As the Fermi level rises through the gap, the defect's charge goes from +1 to 0. (+1/0) lies 1.92 eV above the valence-band top and 1.56 eV below the conduction-band bottom. A missing state could only deepen the donor level.", "At a charge of +1, it has 1 C at 1.78 Å, where O had 2 C at 1.35 to 1.45 Å (of which 1 C is now 2.34 Å away), and lies 0.8 Å off the site. At a charge of 0, with one unpaired electron and 59% of the atoms' spin on four C, it has 1 C at 1.79 Å, where O had 2 C at 1.35 to 1.45 Å (of which 1 C is now 2.70 Å away), and lies 0.8 Å off the site, and 2 H atoms have moved 1.1 to 1.3 Å off their sites.", "Formation energy, not settled: 2.83 eV with the Fermi level in mid-gap (1.09 eV at the valence-band top and 3.01 eV at the conduction-band bottom), with chemical potentials, counted from the elements at 0 K, of −2.08 eV for Cl and −2.56 eV for O, in equilibrium with elemental C, solid CH₄ from the Materials Project, solid H₂O from the Materials Project, solid Cd(NH₃)₂Br₂ (structure by analogy), solid NH₄Br from the Materials Project, solid NH₄Cl from the Materials Project and solid Cd(OH)Br from our own calculations. By these energies the crystal can't form from Br₂, H₂, N₂ and O₂ at 1000 K and 1 bar (−1.08 eV for Br, −0.71 eV for H, −1.03 eV for N and −1.10 eV for O), so, of the growths that its competing phases allow, the one that needs the least of those gases is taken, whether or not it is the best. These energies put the crystal 217 meV per atom above its competing phases of other formulas, so it is taken as level with them, which narrows the chemical potentials' range or fixes them.", "At a charge of 0 the defect can capture a hole from the valence-band top, which frees 1.92 eV. Its luminescence isn't settled, since its levels aren't, so these numbers are only for information. The atoms then move, by 8.1 amu^½ Å in mass-weighted distance, and give 0.52 eV to phonons, so the emission peaks at 1.40 eV. Of that relaxation, 0.11 eV is the correction for the cell's size, mostly for the ions' polarisation beyond it. The motion and its forces are only those within the cell. By the forces that set off that motion, the phonons' mean energy is 103 meV, and so the Huang–Rhys factor is 5.0. That makes the band 0.54 eV wide at half its height in the cold, and 0.56 eV at 300 K. The two states' parabolas cross 0.95 eV up, which is the classical barrier to capture without light. Any error in HSE06's gap passes into these energies.", "At a charge of −1 at least one starting structure didn't settle, or rearranged the whole cell, and is left out. At a charge of −1 the extra electrons spread widely from each of the search's usual starting structures that settled in PBEsol, whose conduction band lies too low. A DX centre isn't ruled out."], "on_the_method": {"known_error": "Twenty donors' levels were 0.15 eV from measured ones on average, but the seven deeper than 0.1 eV were 0.4 off and the worst 1.4; formation energies were 0.5 eV off for Schottky and Frenkel pairs, nearly all in halides, and a like calculation of neutral oxygen vacancies was 0.8 eV off."}}, "run_times": {"this_property": ["Our DFT code, r²SCAN single point, 2 runs (31 atoms): 7 s (36 k-points) and 19 s (144 k-points) on 16 vCPUs (AMD EPYC).", "Our DFT code, r²SCAN single point with band energies, 3 runs (31 atoms, 36 k-points): from 6 s (bands at 15 k-points) to 15 s (bands at 114 k-points) on 16 vCPUs (AMD EPYC), summing to 30 s.", "Our DFT code, HSE06 single point with band energies (31 atoms, 36 k-points, bands at 2 k-points): 3.4 min on 16 vCPUs (AMD EPYC).", "Our DFT code, r²SCAN single point with band energies (31 atoms, 64 k-points, bands at 4 k-points): 8 s on 16 vCPUs (AMD EPYC).", "Our DFT code, r²SCAN DFPT Γ-point phonons, permittivity and Born charges with their ground state (31 atoms, 56 k-points, further k-points of its own for the field's response): 85 s on 16 vCPUs (AMD EPYC).", "pydefect, finite-size charge corrections, 15 runs: 2 to 3 s each on 4 vCPUs (AMD EPYC), summing to 39 s.", "Its runs, timed or not, include those on the perfect crystal, and any on an element, but not those behind its hull of competing phases."]}}